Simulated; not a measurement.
{"material": "amorphous SiO₂/largely crystalline HfO₂ with an oxide layer of 50% Ga and 50% Y", "family": "dipole layers between amorphous silica and largely crystalline hafnia", "design": {"dopant": "Ga", "codopant": "Y", "share": 50}, "added_cations_1e14_per_cm2": {"Ga": 3.63, "Y": 3.63}, "method": "Learned potentials made this structure. NEP89 quenched the two films, and PET-MAD relaxed them, and then, with every mass set to 25 u, melted the middle of the stack at 5000 K, held it at 3200 K for 4.5 ps, cooled it to 1400 K in 9 ps and then to 100 K, and relaxed it. r²SCAN at 500 eV (PAW, Γ point, dipole correction) then relaxed it for up to 12 steps, towards 0.12 eV/Å. Atoms tagged 0 stayed where the potentials put them, and those tagged 2 moved as one body. The undoped stacks' and crystalline oxides' values were calculated beforehand in the DFT code, with the same PAW files. A threshold shift is the vacuum step of a blank, which is the same stack with a layer of HfO₂, less this stack's.", "check_against_measurements": "This method missed its check: for six elements, differences between mean shifts were 0.32 V off, where 0.25 was allowed and predicting no change gives 0.44. That supports a large change's direction, and not its size. The other quantities are unchecked. No measured shift was compared for Ga. Measured with Y alone, in other stacks: −0.14 V for 0.1 nm of its oxide, and −0.22 V for 0.7 nm (Zheng et al., IEEE Transactions on Electron Devices, 2022).", "limits": "There is no silicon channel, gate metal or fixed charge, and the layer was put at the interface by hand. The potentials have no explicit long-range electrostatics. PET-MAD's energies favour large dipoles more than r²SCAN's do, so it probably exaggerates differences between layers. The slab's free faces can set its gap. The melt's height is fixed by an assumed volume for each oxide, which the added thickness mostly repeats.", "note": "This is one small glass. Its step scatters from glass to glass by 0.6 to 1.2 V, depending on the layer, so only the mean of many is a prediction. A state's shares are as the DFT code divides it among the atoms, and another division would give other shares.", "zero_of_the_shifts": "The blank only adds HfO₂ to HfO₂, which should shift nothing, yet its vacuum step lies 0.26 ± 0.05 V from that of the stack with no layer, for an unknown cause. So the zero of these shifts is unsure by about that much, and those from the blank were mostly more negative than the measured ones. This layer's mean shift is negative from the blank and positive from the stack with no layer, so the calculation doesn't show which way it moves a threshold.", "threshold_shift_of_all_cells_V": {"mean": -0.249, "standard_error": 0.071, "cells": 126, "mean_from_the_stack_with_no_layer": 0.009}, "r2SCAN": {"vacuum_step_hafnia_less_silica_eV": -1.006, "slab_gap_eV": 4.071, "highest_filled_state_shares": {"Si": 0.0, "O": 0.95, "Hf": 0.05, "Ga": 0.0, "Y": 0.0}, "lowest_empty_state_shares": {"Si": 0.05, "O": 0.58, "Hf": 0.03, "Ga": 0.28, "Y": 0.06}, "threshold_shift_V": 0.044, "largest_force_left_eV_per_angstrom": 0.173, "dopants": {"Ga": {"effective_coordination_number": 3.69, "oxygen_bond_angstrom": 1.819, "share_of_its_oxygens_on_Si": 0.69, "share_of_its_oxygens_on_Hf": 0.31}, "Y": {"effective_coordination_number": 4.92, "oxygen_bond_angstrom": 2.246, "share_of_its_oxygens_on_Si": 0.47, "share_of_its_oxygens_on_Hf": 0.65}}, "Si_O_Si_bridges": 40, "oxygens_on_one_Si": 16, "O_O_bonds": 0}, "structure_from_the_learned_potentials": {"cell_angstrom": [10.5, 10.5, 29.0], "elements": "Si O Si O O Si Si O Si O O O O Si O Si O O O O Si O Si O O Si Si Si O O O O Si O O Si O O O Si O O O Si O Si O O O O O O O Si Si O O O O O O O Si Si Si O Si O O Si O O Hf Hf Hf Hf Hf O O O Hf Hf O Hf Hf O O O O O O Hf O O O O O O Hf Hf O Hf O O O O O O Hf O O O Hf O Hf O Hf Hf O O O O O Hf O Hf O O O O O Hf Hf O Hf Hf O O O O O O O O O Ga Ga Y Ga O O O O O Y Y O O O Y O O Ga O", "tags": "11110010100100000000010111100001010100101010001010110011000111111111001122212222211122112112121211111212111212122212112122121212122112212111212211111111111111111111", "positions_angstrom": [[6.982, 4.768, 9.097], [4.106, 3.641, 11.883], [1.987, 9.816, 15.357], [9.294, 9.552, 12.396], [0.617, 8.298, 5.781], [5.634, 7.336, 8.461], [5.041, 3.061, 10.741], [6.863, 6.361, 8.911], [1.103, 9.789, 9.452], [8.092, 10.269, 7.857], [0.619, 5.64, 5.916], [3.278, 7.566, 11.844], [3.835, 1.949, 5.291], [0.667, 4.243, 6.747], [4.625, 6.351, 7.635], [8.202, 0.136, 6.263], [4.425, 3.103, 7.532], [7.179, 9.641, 5.451], [0.771, 4.534, 8.345], [8.822, 2.155, 8.491], [4.677, 1.736, 8.37], [5.615, 4.14, 9.686], [8.435, 2.931, 7.124], [4.901, 7.916, 9.758], [0.923, 5.625, 17.861], [1.969, 6.624, 11.939], [6.396, 1.89, 13.077], [1.352, 7.004, 6.377], [7.817, 1.752, 6.14], [5.42, 7.312, 5.289], [9.778, 3.491, 6.424], [4.963, 1.2, 13.499], [3.579, 0.453, 5.934], [9.686, 1.687, 12.154], [2.006, 3.444, 6.314], [3.805, 8.622, 10.714], [9.753, 10.49, 5.782], [1.272, 7.04, 8.01], [2.531, 9.096, 9.796], [5.799, 8.831, 5.855], [8.566, 0.686, 16.25], [2.869, 7.014, 5.828], [1.108, 0.785, 10.074], [7.788, 0.97, 8.906], [6.238, 1.427, 8.694], [0.658, 9.84, 6.278], [8.01, 4.642, 10.339], [2.009, 0.063, 5.724], [9.358, 5.015, 12.509], [0.725, 9.852, 7.888], [8.061, 0.416, 10.402], [6.16, 5.632, 17.827], [3.978, 0.544, 7.512], [3.627, 3.347, 6.136], [6.011, 7.742, 15.318], [2.434, 0.695, 16.181], [5.976, 8.555, 7.448], [4.214, 4.76, 5.537], [7.401, 4.099, 7.647], [10.029, 6.1, 9.929], [5.858, 8.964, 14.252], [4.127, 2.0, 9.873], [8.975, 5.691, 11.115], [0.93, 5.919, 9.177], [8.644, 0.496, 11.883], [2.05, 5.666, 13.233], [9.852, 8.263, 11.473], [8.563, 7.272, 11.468], [4.566, 9.791, 5.373], [4.319, 6.324, 6.033], [10.36, 8.952, 10.11], [1.954, 5.908, 10.443], [6.798, 4.441, 22.179], [9.385, 2.688, 23.278], [4.135, 9.69, 23.27], [2.581, 4.526, 18.309], [9.387, 9.687, 23.275], [8.238, 0.941, 23.703], [5.389, 6.189, 21.694], [2.667, 6.19, 21.89], [1.551, 4.441, 22.181], [5.213, 5.995, 19.572], [8.638, 6.493, 18.523], [10.474, 2.701, 19.563], [9.384, 6.186, 23.277], [5.429, 4.444, 23.654], [7.531, 0.667, 13.096], [1.335, 4.432, 20.074], [0.178, 7.943, 23.644], [0.811, 7.952, 19.929], [5.786, 6.263, 14.764], [1.551, 7.941, 22.174], [3.521, 6.61, 18.65], [8.237, 4.441, 23.705], [4.025, 4.392, 19.811], [0.178, 4.436, 23.651], [0.632, 7.566, 12.173], [1.39, 0.97, 20.071], [2.106, 4.596, 14.886], [2.642, 0.997, 18.285], [3.697, 3.478, 14.655], [6.8, 7.936, 22.175], [3.86, 2.738, 17.922], [2.664, 2.693, 21.894], [6.584, 0.984, 20.03], [4.071, 1.055, 19.805], [3.572, 9.54, 18.461], [0.14, 2.683, 21.695], [5.221, 2.724, 19.51], [7.919, 6.187, 21.884], [6.19, 7.921, 19.765], [5.385, 2.699, 21.694], [6.801, 0.941, 22.176], [2.664, 9.691, 21.882], [0.005, 9.809, 19.534], [5.427, 0.942, 23.642], [7.373, 7.994, 17.959], [5.239, 9.911, 19.573], [8.238, 7.934, 23.703], [9.231, 2.649, 17.854], [7.914, 2.692, 21.889], [2.988, 7.944, 23.701], [0.749, 0.052, 17.886], [4.135, 2.692, 23.28], [8.824, 9.247, 18.509], [1.549, 0.94, 22.176], [9.31, 4.361, 19.72], [2.988, 0.939, 23.701], [1.862, 2.064, 12.997], [0.137, 9.692, 21.69], [5.429, 7.941, 23.646], [7.908, 0.967, 18.245], [7.912, 4.412, 18.187], [2.987, 4.444, 23.711], [4.136, 6.191, 23.28], [10.481, 6.09, 19.476], [5.387, 9.686, 21.687], [7.887, 4.549, 16.15], [9.269, 0.999, 19.776], [6.599, 4.409, 20.027], [0.144, 6.186, 21.697], [1.364, 2.724, 18.018], [0.178, 0.936, 23.649], [7.911, 9.688, 21.893], [7.606, 8.02, 15.874], [0.923, 1.514, 11.656], [3.466, 7.986, 17.41], [8.851, 4.011, 14.32], [4.49, 9.798, 13.36], [0.394, 3.552, 15.136], [2.249, 8.425, 16.158], [6.806, 3.057, 14.092], [6.652, 2.672, 18.014], [6.309, 2.336, 11.519], [0.2, 1.583, 16.331], [5.531, 4.452, 15.817], [5.245, 7.954, 16.748], [2.808, 9.781, 13.964], [3.194, 5.153, 16.428], [8.69, 9.681, 14.819], [4.517, 9.79, 11.546], [6.456, 9.964, 17.983], [3.588, 2.463, 13.163], [0.356, 10.066, 15.046]]}, "structure_after_r2SCAN": {"cell_angstrom": [10.5, 10.5, 29.0], "elements": "Si O Si O O Si Si O Si O O O O Si O Si O O O O Si O Si O O Si Si Si O O O O Si O O Si O O O Si O O O Si O Si O O O O O O O Si Si O O O O O O O Si Si Si O Si O O Si O O Hf Hf Hf Hf Hf O O O Hf Hf O Hf Hf O O O O O O Hf O O O O O O Hf Hf O Hf O O O O O O Hf O O O Hf O Hf O Hf Hf O O O O O Hf O Hf O O O O O Hf Hf O Hf Hf O O O O O O O O O Ga Ga Y Ga O O O O O Y Y O O O Y O O Ga O", "tags": "11110010100100000000010111100001010100101010001010110011000111111111001122212222211122112112121211111212111212122212112122121212122112212111212211111111111111111111", "positions_angstrom": [[6.981, 4.773, 9.079], [4.142, 3.76, 11.83], [1.63, 10.213, 15.086], [9.169, 9.535, 12.385], [0.617, 8.298, 5.781], [5.634, 7.336, 8.461], [5.028, 3.12, 10.685], [6.863, 6.361, 8.911], [1.075, 9.802, 9.46], [8.092, 10.269, 7.857], [0.619, 5.64, 5.916], [3.213, 7.645, 11.844], [3.835, 1.949, 5.291], [0.667, 4.243, 6.747], [4.625, 6.351, 7.635], [8.202, 0.136, 6.263], [4.425, 3.103, 7.532], [7.179, 9.641, 5.451], [0.771, 4.534, 8.345], [8.822, 2.155, 8.491], [4.677, 1.736, 8.37], [5.595, 4.186, 9.629], [8.435, 2.931, 7.124], [4.885, 7.917, 9.754], [0.368, 5.942, 17.687], [1.905, 6.688, 11.888], [6.348, 1.95, 12.987], [1.352, 7.004, 6.377], [7.817, 1.752, 6.14], [5.42, 7.312, 5.289], [9.778, 3.491, 6.424], [4.892, 1.277, 13.366], [3.579, 0.453, 5.934], [9.678, 1.66, 12.094], [2.006, 3.444, 6.314], [3.737, 8.633, 10.641], [9.753, 10.49, 5.782], [1.272, 7.04, 8.01], [2.454, 8.99, 9.7], [5.799, 8.831, 5.855], [8.124, 0.832, 16.138], [2.869, 7.014, 5.828], [1.207, 0.755, 10.176], [7.788, 0.97, 8.906], [6.238, 1.427, 8.694], [0.658, 9.84, 6.278], [8.018, 4.626, 10.305], [2.009, 0.063, 5.724], [9.323, 5.13, 12.462], [0.725, 9.852, 7.888], [8.02, 0.404, 10.39], [5.658, 5.937, 17.684], [3.978, 0.544, 7.512], [3.627, 3.347, 6.136], [5.617, 7.882, 15.156], [1.988, 1.053, 15.987], [5.976, 8.555, 7.448], [4.214, 4.76, 5.537], [7.401, 4.099, 7.647], [9.994, 6.135, 9.858], [5.482, 9.076, 14.07], [4.108, 2.038, 9.856], [8.943, 5.737, 11.043], [0.914, 5.93, 9.156], [8.616, 0.499, 11.86], [1.929, 5.683, 13.127], [9.768, 8.306, 11.428], [8.488, 7.308, 11.352], [4.566, 9.791, 5.373], [4.319, 6.324, 6.033], [10.279, 9.035, 10.09], [1.927, 5.947, 10.416], [6.244, 4.743, 21.992], [8.831, 2.99, 23.091], [3.581, 9.992, 23.083], [2.016, 4.821, 18.067], [8.833, 9.99, 23.088], [7.684, 1.243, 23.516], [4.835, 6.491, 21.508], [2.113, 6.492, 21.703], [0.997, 4.743, 21.995], [4.647, 6.291, 19.383], [8.116, 6.772, 18.404], [9.958, 2.988, 19.387], [8.83, 6.489, 23.09], [4.875, 4.746, 23.467], [7.466, 0.718, 13.036], [0.8, 4.725, 19.878], [-0.376, 8.245, 23.457], [0.311, 8.24, 19.772], [5.384, 6.398, 14.641], [0.997, 8.243, 21.987], [3.01, 6.88, 18.33], [7.683, 4.743, 23.519], [3.469, 4.698, 19.588], [-0.376, 4.738, 23.464], [0.562, 7.62, 12.109], [0.857, 1.271, 19.878], [1.8, 4.373, 14.554], [2.151, 1.282, 18.114], [3.603, 3.489, 14.617], [6.246, 8.238, 21.988], [3.353, 3.006, 17.749], [2.11, 2.995, 21.707], [6.058, 1.296, 19.833], [3.548, 1.335, 19.639], [3.102, 9.824, 18.241], [-0.414, 2.985, 21.509], [4.676, 3.023, 19.329], [7.365, 6.489, 21.697], [5.636, 8.214, 19.585], [4.832, 3.001, 21.507], [6.248, 1.243, 21.989], [2.11, 9.994, 21.695], [-0.508, 10.079, 19.344], [4.873, 1.244, 23.456], [6.853, 8.256, 17.809], [4.734, 10.207, 19.388], [7.684, 8.236, 23.516], [8.701, 2.929, 17.686], [7.36, 2.994, 21.702], [2.434, 8.246, 23.514], [0.313, 0.244, 17.699], [3.581, 2.994, 23.093], [8.318, 9.494, 18.362], [0.995, 1.242, 21.989], [8.789, 4.642, 19.587], [2.434, 1.241, 23.514], [1.773, 2.599, 12.875], [-0.417, 9.994, 21.503], [4.875, 8.243, 23.46], [7.38, 1.263, 18.067], [7.408, 4.715, 18.087], [2.433, 4.746, 23.524], [3.582, 6.493, 23.093], [9.956, 6.391, 19.315], [4.833, 9.988, 21.5], [7.437, 4.87, 16.07], [8.754, 1.272, 19.569], [6.044, 4.708, 19.854], [-0.41, 6.488, 21.51], [0.838, 2.985, 17.834], [-0.376, 1.238, 23.463], [7.357, 9.99, 21.706], [7.198, 8.162, 15.737], [0.927, 1.588, 11.706], [3.041, 8.305, 17.146], [8.51, 4.379, 14.3], [4.179, 9.968, 13.189], [-0.046, 3.64, 14.962], [1.982, 8.793, 15.777], [6.724, 3.129, 13.986], [6.112, 2.992, 17.81], [6.301, 2.377, 11.427], [-0.316, 1.795, 16.202], [5.141, 4.618, 15.781], [4.833, 8.202, 16.557], [2.458, 10.319, 13.665], [2.557, 5.207, 16.139], [8.366, 9.794, 14.756], [4.335, 9.91, 11.394], [5.955, 10.242, 17.806], [3.581, 2.577, 13.077], [-0.004, 10.384, 14.822]]}, "run_times": ["melt and quench of 2 cells with the learned potential PET-MAD, 64 runs (164 atoms): 1,965 to 5,488 s each on 4 vCPUs (AMD EPYC, Intel Xeon).", "r²SCAN relaxation, 127 runs (164 atoms): 103 to 983 s each on 16 vCPUs (AMD EPYC, Intel Xeon).", "HSE06 single point, 4 runs (164 atoms): 441 to 606 s each on 16 vCPUs (AMD EPYC)."]}